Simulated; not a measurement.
{"property": "formation energy and charge levels of a defect in a 2D semiconductor or insulator", "host": "monolayer MoS₂ (2H)", "formula": "MoS2", "defect": "K on a site of Mo", "symbol": "K_Mo", "series": ["Atoms on a site of Mo, in monolayer MoS₂, with what is put in changing", "Monolayers with K on the site of a cation, with the host changing"], "method": "Plane-wave PAW DFT in our DFT code, on a free-standing monolayer that repeats only in its plane, with no symmetry and no vibrations. r²SCAN+rVV10 made 75 rough relaxations in a cell of 48 sites at one k-point, from different sites, remade bonds, random moves and net spins, and from the lowest neutral shapes among 120 relaxations in a learned potential. The search had no starts from the learned potential PET-MAD. In 3,051 other cases its starts gave a neutral form over 0.1 eV (4% of a typical gap) below the other first starts' in 1.0%, and such a form of another defect in 2.4%. That test covered only neutral states. r²SCAN+rVV10 relaxed the lowest few at each charge in the main cell of 108 sites at Γ, and HSE06, which has no dispersion here, relaxed the lowest few of those, and each charge's shape at the next. r²SCAN+rVV10 also tried HSE06's lowest. rev-vdW-DF2 relaxed only r²SCAN+rVV10's lowest, or failing that HSE06's. Each of these three functionals has its own lattice, which is held. Forces were brought under 0.025 eV/Å. The charges from −2 to +2 were tried. The screened hybrid is a single point on HSE06's structure. It is r²SCAN with a share of exact exchange that follows the sheet's calculated screening, from 6% at short range to 100% at long range. Spin–orbit coupling is only in the values that name it, which are single points with any moment along the normal. Each listed charge's lowest state in the main cell was tested by our DFT code's search for lower electronic states. A charged cell is corrected to a lone defect by our own form of the dielectric-slab correction (after Komsa and others, Phys. Rev. X 4, 031044), with r²SCAN+rVV10's static polarisabilities and the far atoms' potentials.", "lab_check_and_known_error": "This kind missed its lab check for levels, sites and ionisation energies, and passed it for the type of doping. The levels were measured by tunnelling in Mo and W dichalcogenides on substrates, while these sheets are free, and are themselves uncertain by 0.1 to 0.35 eV. With spin–orbit shifts added, HSE06's one-electron levels missed 21 measured depths by 0.30 eV on average (14% of the gap, against a mark of 10%), mostly by being shallower, and ordered 87% of clearly different pairs rightly. Its charge transition levels missed 12 by 0.29 eV (15%), the screened hybrid's by 0.27 (14%), and both ordered only 55% rightly. HSE06 had the measured type of doping in 24 of 26 cases, and the site, shape or spin in 10 of 14, some of them measured on thicker crystals, and two hosts' ionisation energies missed by 3% on average. Before doubtful measurements were set aside those were 25 of 29, 10 of 15 and, for three hosts, 6%. No formation energy was checked against a measurement. In r²SCAN+rVV10, and mostly in Mo and W dichalcogenides, a cell about twice as large moved formation energies and levels by 0.02 eV on average (under 1% of the mean energy or gap), though a shallow carrier's can move by 0.2. In that functional VASP repeated 49 formation energies to 0.02 eV on average (0.7% of their mean size), and 99 levels to under 0.01 eV (0.3% of the gap). In 59 cases from across this kind, a search with three times the starts found an HSE06 state that was over 0.1 eV lower (4% of a typical gap) at 10 of 195 charges, by up to 0.85 eV, though at none in a Mo or W dichalcogenide.", "definitions": "A defect counts as named while its guests stay near their sites and no other atom leaves its own by most of a bond. Other defects of the same atoms, such as swaps, weren't searched in full. Charge transition levels are thermodynamic, between the lowest shapes and spins found at each charge, and include the weakly screened energy of charging a sheet in vacuum. Of the band gaps, only the screened hybrid's and G₀W₀'s have that energy too, so a level just beyond another method's edge (a negative depth) can be inside a free sheet's gap. The screened hybrid's depths can be a few tenths of an eV too large, as its gap is mostly wider than G₀W₀'s and lacks spin–orbit coupling. A substrate or a dielectric would narrow the gap, and make donors and acceptors shallower. A carrier spreads over the cell if its mean weight on the outer half of the atoms is over 60% of that on all. A charge that is only such a carrier isn't counted, and a method that doesn't hold a charge has no value for its levels. A defect that is positive at mid-gap acts as a donor, and one that is negative as an acceptor, while a neutral one may still be a deep trap. There two charges are given where a level lies within 0.1 eV, and a neutral defect's spread carrier counts as given up. The screening length is 2π times the in-plane polarisability. One-electron levels are Kohn–Sham eigenvalues above that method's valence band, aligned by the far atoms with no charge correction. They're among the ten bands on either side of the last filled one, less those that spread over the cell. Without spin or spin–orbit coupling each holds two electrons. HSE06's solid reservoirs have r²SCAN+rVV10's cells, which are scaled to its own minimum unless they hold layers, chains or molecules. In a limit that is rich in one of the host's elements, the monolayer sets the other's, and no further compound is considered. A method in which the monolayer is unstable against its elements has no such limits. Heights count from the bent sheet, and nearest atoms are in Å from the defect's middle, with z along the normal. Moments are Hirshfeld's. A small v is a vacancy.", "notes": ["In HSE06 and r²SCAN+rVV10 neutral K_Mo is metastable, since the same atoms are lower as another defect, which is described at the end. No barrier between them was calculated, and no other neutral value is of that form.", "At the charge +2 an atom drifted away from the sheet in at least one method, so the levels and the stable charges leave it out.", "In HSE06 the charge -2 is stable over less than 0.15 eV, which is within the method's error."], "host_values": {"lattice_constants_Å": {"HSE06": [3.15], "r²SCAN+rVV10": [3.172], "rev-vdW-DF2": [3.17]}, "bonds_in_HSE06_Å": {"Mo–S": [2.39]}, "band_gap_eV": {"HSE06": 2.22, "screened hybrid": 2.75, "r²SCAN+rVV10": 1.77, "rev-vdW-DF2": 1.73, "r²SCAN+rVV10 with spin–orbit coupling": 1.73, "G₀W₀ from r²SCAN, on HSE06's structure": 2.49}, "valence_band_from_the_vacuum_eV": {"HSE06": -6.38, "screened hybrid": -6.66, "r²SCAN+rVV10": -6.16, "rev-vdW-DF2": -6.16, "r²SCAN+rVV10 with spin–orbit coupling": -6.12}, "static_screening_length_in_r²SCAN+rVV10_Å": 42.2, "formation_energy_eV_per_formula_unit": {"HSE06": -2.92, "r²SCAN+rVV10": -2.78, "rev-vdW-DF2": -2.68}}, "formation_energy_when_neutral_eV": {"caution": "Some of these results are doubtful; see the notes after them.", "from bcc K and bcc Mo": {"HSE06": 8.33, "r²SCAN+rVV10": 7.32, "rev-vdW-DF2": 7.15}, "on the two limits": "They are lower bounds, since a guest's own compounds with the host's elements may form first, which can raise them by several eV.", "Mo-rich, with K from bcc K": {"HSE06": 8.33, "r²SCAN+rVV10": 7.32, "rev-vdW-DF2": 7.15}, "S-rich, with K from bcc K": {"HSE06": 5.41, "r²SCAN+rVV10": 4.55, "rev-vdW-DF2": 4.48}, "notes_on_the_results": {"caution": ["At the charge 0 the same atoms were 1.2 eV lower as another defect, in HSE06, which isn't counted."]}}, "charge_with_the_Fermi_level_at_mid_gap": {"HSE06": "0 or -1", "screened hybrid": "0 or -1", "r²SCAN+rVV10": "0 or -1", "rev-vdW-DF2": "0 or -1"}, "charges_stable_within_the_gap": {"HSE06": [1, 0, -1, -2], "screened hybrid": [1, 0, -1, -2]}, "charge_transition_levels": [{"transition": "(+1/0)", "caution": "Some of these results are doubtful; see the notes after them.", "from_the_vacuum_eV": {"HSE06": -6.13, "screened hybrid": -6.13, "r²SCAN+rVV10": -6.12, "rev-vdW-DF2": -6.1, "r²SCAN+rVV10 with spin–orbit coupling": -6.12}, "above_the_valence_band_eV": {"HSE06": 0.25, "screened hybrid": 0.53, "r²SCAN+rVV10": 0.04, "rev-vdW-DF2": 0.06, "r²SCAN+rVV10 with spin–orbit coupling": 0.01}, "below_the_conduction_band_eV": {"HSE06": 1.97, "screened hybrid": 2.22, "r²SCAN+rVV10": 1.73, "rev-vdW-DF2": 1.66, "r²SCAN+rVV10 with spin–orbit coupling": 1.72}, "notes_on_the_results": {"caution": ["At the charge +1 the same atoms were 2.6 eV lower as another defect, in HSE06, which isn't counted. At the charge 0 the same atoms were 1.2 eV lower as another defect, in HSE06, which isn't counted."]}}, {"transition": "(0/-1)", "caution": "Some of these results are doubtful; see the notes after them.", "from_the_vacuum_eV": {"HSE06": -5.32, "screened hybrid": -5.31, "r²SCAN+rVV10": -5.31, "rev-vdW-DF2": -5.26, "r²SCAN+rVV10 with spin–orbit coupling": -5.31}, "above_the_valence_band_eV": {"HSE06": 1.06, "screened hybrid": 1.35, "r²SCAN+rVV10": 0.85, "rev-vdW-DF2": 0.9, "r²SCAN+rVV10 with spin–orbit coupling": 0.82}, "below_the_conduction_band_eV": {"HSE06": 1.16, "screened hybrid": 1.41, "r²SCAN+rVV10": 0.92, "rev-vdW-DF2": 0.83, "r²SCAN+rVV10 with spin–orbit coupling": 0.91}, "notes_on_the_results": {"caution": ["At the charge 0 the same atoms were 1.2 eV lower as another defect, in HSE06, which isn't counted."]}}, {"transition": "(-1/-2)", "from_the_vacuum_eV": {"HSE06": -4.19, "screened hybrid": -4.21, "r²SCAN+rVV10": -4.23, "rev-vdW-DF2": -4.31, "r²SCAN+rVV10 with spin–orbit coupling": -4.23}, "above_the_valence_band_eV": {"HSE06": 2.18, "screened hybrid": 2.45, "r²SCAN+rVV10": 1.93, "rev-vdW-DF2": 1.85, "r²SCAN+rVV10 with spin–orbit coupling": 1.89}, "below_the_conduction_band_eV": {"HSE06": 0.04, "screened hybrid": 0.31, "r²SCAN+rVV10": -0.16, "rev-vdW-DF2": -0.12, "r²SCAN+rVV10 with spin–orbit coupling": -0.16}}], "agreement_of_the_methods": "HSE06, r²SCAN+rVV10 and rev-vdW-DF2 agree on the sign of the formation energy from the elements, and span 1.18 eV, or 14% of the largest. HSE06, screened hybrid, r²SCAN+rVV10 and rev-vdW-DF2 agree on its charge at mid-gap, though a level lies close to there. From the vacuum, the 4 functionals' (+1/0) levels span 0.03 eV, or 1% of HSE06's gap. From the vacuum, the 4 functionals' (0/-1) levels span 0.06 eV, or 3% of HSE06's gap. From the vacuum, the 4 functionals' (-1/-2) levels span 0.12 eV, or 5% of HSE06's gap.", "states": [{"charge": 1, "method": "HSE06", "net_spin_μB": 0, "structure": "One K lies 0.87 Å along the normal from a site of Mo, with 9 S at 2.65 (×3), 2.99 (×3) and 3.68 (×3) Å and 6 Mo at 3.41 Å. The sheet bends by 0.2 Å across the cell.", "Bader_charges_e": ["K +0.70"], "one_electron_levels_in_the_gap_eV": {"HSE06": ["0.88 (×2): empty, 64% on Mo, 34% on S", "1.48: empty, 56% on Mo, 42% on S", "2.07: empty, 72% on Mo, 27% on S"], "r²SCAN+rVV10 with spin–orbit coupling": ["0.41 (×2): empty", "0.47 (×2): empty", "0.96 (×2): empty", "1.50 (×2): empty"]}, "charge_correction_eV": 0.73, "nearest_atoms": ["K 0.00 0.00 -1.05", "S 0.00 1.94 1.23", "S -1.68 -0.97 1.23", "S 1.68 -0.97 1.23", "S 2.16 -1.24 -1.96", "S -2.16 -1.24 -1.96", "S 0.00 2.49 -1.96", "Mo -1.57 2.92 -0.20", "Mo 1.56 2.91 -0.20", "Mo -3.31 -0.10 -0.20", "Mo -1.74 -2.81 -0.20", "Mo 1.74 -2.81 -0.20", "Mo 3.30 -0.10 -0.20", "S 0.00 -3.62 -1.69", "S 3.14 1.81 -1.69", "S -3.14 1.82 -1.70"]}, {"charge": 0, "method": "HSE06", "net_spin_μB": 1, "structure": "One K lies 0.63 Å along the normal from a site of Mo, with 8 S at 2.66 (×3), 2.89 (×2), 2.93 and 3.69 (×2) Å and 6 Mo at 3.35 (×4) and 3.38 (×2) Å. The sheet bends by 0.2 Å across the cell.", "largest_moments_μB": ["Mo 0.33", "Mo 0.32", "Mo 0.15", "Mo 0.14", "S 0.05", "Mo 0.05"], "Bader_charges_e": ["K +0.68"], "one_electron_levels_in_the_gap_eV": {"HSE06": ["0.35: up, filled, 64% on Mo, 34% on S", "0.97: up, empty, 62% on Mo, 36% on S", "1.45: up, empty, 52% on Mo, 45% on S", "2.03: up, empty, 72% on Mo, 28% on S", "1.08: down, empty, 64% on Mo, 33% on S", "1.22: down, empty, 65% on Mo, 32% on S", "1.75: down, empty, 58% on Mo, 40% on S"], "r²SCAN+rVV10 with spin–orbit coupling": ["0.29: filled", "0.53: empty", "0.61: empty", "0.72: empty", "0.99: empty", "1.19: empty", "1.53: empty"]}, "nearest_atoms": ["K 0.00 0.00 -0.80", "S 1.73 -0.97 1.29", "S 0.03 1.99 1.29", "S -1.73 -1.00 1.33", "S 0.04 2.42 -1.90", "S 2.11 -1.18 -1.90", "S -2.10 -1.21 -1.90", "Mo 1.77 -2.77 -0.16", "Mo -1.51 2.92 -0.16", "Mo 3.32 -0.04 -0.19", "Mo 1.63 2.90 -0.19", "Mo -1.72 -2.80 -0.16", "Mo -3.28 -0.10 -0.16", "S -3.09 1.81 -1.65", "S 0.02 -3.59 -1.65"]}, {"charge": -1, "method": "HSE06", "net_spin_μB": 2, "structure": "One K lies on a site of Mo, with 6 S at 2.73 Å and 6 Mo at 3.30 Å.", "largest_moments_μB": ["Mo 0.31", "Mo 0.31", "Mo 0.31", "Mo 0.31", "Mo 0.31", "Mo 0.31", "Mo 0.06"], "Bader_charges_e": ["K +0.66"], "one_electron_levels_in_the_gap_eV": {"HSE06": ["0.47 (×2): up, filled, 64% on Mo, 33% on S", "1.40: up, empty, 48% on Mo, 48% on S", "1.95: up, empty, 71% on Mo, 29% on S", "1.43 (×2): down, empty, 67% on Mo, 30% on S", "1.97: down, empty, 60% on Mo, 38% on S"], "r²SCAN+rVV10 with spin–orbit coupling": ["0.37: filled", "0.43: filled", "0.88: empty", "0.92: empty", "1.03: empty", "1.42: empty", "1.55: empty"]}, "charge_correction_eV": 0.78, "nearest_atoms": ["K 0.00 0.00 0.00", "S 0.00 2.20 1.62", "S 0.00 2.21 -1.62", "S 1.91 -1.10 1.62", "S 1.91 -1.10 -1.62", "S -1.91 -1.10 -1.62", "S -1.91 -1.10 1.62", "Mo -1.56 2.91 0.00", "Mo 1.74 -2.81 0.00", "Mo 3.30 -0.10 0.00", "Mo 1.56 2.91 0.00", "Mo -3.30 -0.10 0.00", "Mo -1.73 -2.81 0.00"], "next_states_found": [{"higher_by_eV": {"HSE06": 0.07}, "net_spin_μB": 0, "structure": "One K lies 0.09 Å along the normal from a site of Mo, with 6 S at 2.72 (×3) and 2.75 (×3) Å and 6 Mo at 3.29 (×4) and 3.31 (×2) Å. Its moments are opposed (a broken-symmetry state), so this isn't a true gap between multiplets."}, {"higher_by_eV": {"HSE06": 0.25}, "net_spin_μB": 0, "structure": "One K lies 0.58 Å along the normal and 0.11 Å sideways from a site of Mo, with 7 S at 2.65 (×3), 2.84, 2.87 (×2) and 3.54 Å and 6 Mo at 3.27 (×2), 3.36 (×2) and 3.39 (×2) Å. The sheet bends by 0.2 Å across the cell."}]}, {"charge": -2, "method": "HSE06", "net_spin_μB": 1, "structure": "One K lies on a site of Mo, with 6 S at 2.72 Å and 6 Mo at 3.27 (×2), 3.29 (×2) and 3.32 (×2) Å.", "largest_moments_μB": ["Mo 0.36", "Mo 0.36", "Mo 0.33", "Mo 0.32", "Mo -0.25", "Mo -0.24", "Mo 0.06"], "Bader_charges_e": ["K +0.66"], "one_electron_levels_in_the_gap_eV": {"HSE06": ["0.60: up, filled, 61% on Mo, 36% on S", "0.83: up, filled, 61% on Mo, 36% on S", "1.77: up, empty, 56% on Mo, 41% on S", "2.21: up, empty, 70% on Mo, 30% on S", "0.76: down, filled, 61% on Mo, 36% on S", "1.61: down, empty, 66% on Mo, 31% on S", "2.02: down, empty, 59% on Mo, 38% on S"], "r²SCAN+rVV10 with spin–orbit coupling": ["0.01 (×2): filled", "0.57: filled", "0.73 (×2): filled", "1.08: empty", "1.30: empty", "1.48: empty"]}, "charge_correction_eV": 3.1, "nearest_atoms": ["K 0.00 0.00 -0.01", "S 1.87 -1.13 1.61", "S -1.87 -1.13 1.61", "S 1.88 -1.13 -1.62", "S -1.88 -1.14 -1.62", "S 0.00 2.18 -1.64", "S 0.00 2.18 1.63", "Mo -1.56 2.87 0.00", "Mo 1.57 2.87 0.00", "Mo 1.70 -2.86 0.00", "Mo -1.70 -2.86 0.00", "Mo 3.29 -0.15 0.00", "Mo -3.29 -0.15 0.00"], "next_states_found": [{"higher_by_eV": {"HSE06": 0.17}, "net_spin_μB": 3, "structure": "One K lies on a site of Mo, with 6 S at 2.73 Å and 6 Mo at 3.29 Å."}]}], "lowest_neutral_shapes_of_the_search": [{"method": "r²SCAN+rVV10, roughly, in the small cell", "above_the_lowest_eV": 0.0, "net_spin_μB": 1, "structure": "One K lies 0.52 Å along the normal from a site of Mo, with 6 S at 2.64 (×3), 2.85 (×2) and 2.88 Å and 6 Mo at 3.32 (×4) and 3.33 (×2) Å."}, {"method": "r²SCAN+rVV10, roughly, in the small cell", "above_the_lowest_eV": 0.02, "net_spin_μB": 1, "structure": "One K lies on a site of Mo, with 6 S at 2.71 (×4) and 2.74 (×2) Å and 6 Mo at 3.28 Å."}], "the_same_neutral_atoms_as_another_defect": {"lower_by_eV": {"HSE06": 1.17, "r²SCAN+rVV10": 0.96}, "method": "HSE06", "net_spin_μB": 1, "structure": "One S lies 1.90 Å beyond the sheet's outer plane of atoms, in line with a site of S along the normal, with 1 S at 1.96 Å and 1 K at 3.19 Å. One S lies 0.08 Å along the normal and 1.11 Å sideways from a site of Mo, with 2 Mo at 2.26 Å and 1 K at 3.35 Å. From it, that site's other neighbours are 4 S at 3.08 (×2), 3.09 and 3.11 Å. One K lies 1.87 Å outwards and 0.88 Å sideways from a site of S, with 4 S at 3.15, 3.17, 3.19 and 3.35 Å and 2 Mo at 4.19 and 4.21 Å. A site of S is empty, and around it Mo–Mo is 3.12 Å, against 3.15 Å in the perfect sheet."}, "run_times": ["r²SCAN+rVV10 single point in our DFT code (48 atoms): 16 s on 4 vCPUs (AMD EPYC).", "r²SCAN+rVV10 rough relaxations of the search, up to eight in turn, in our DFT code, 22 runs (48 atoms): 42 to 3,352 s each on 4 vCPUs (AMD EPYC 9755).", "relaxations with a learned potential, and not DFT (48 atoms): 8 s on one shared H100.", "r²SCAN+rVV10 single point in our DFT code, 6 runs (108 atoms): 25 to 126 s each on 16 vCPUs (AMD EPYC, AMD EPYC 9755, Intel Xeon 6975P-C).", "r²SCAN+rVV10 relaxation in our DFT code, 15 runs (108 atoms): 81 to 1,470 s each on 16 vCPUs (AMD EPYC 9755, Intel Xeon 6975P-C, Intel Xeon Platinum 8375C).", "HSE06 single point in our DFT code (108 atoms): 13 s on one H200.", "HSE06 relaxation in our DFT code, 18 runs (108 atoms): 14 to 49 s each on one H100.", "r²SCAN+rVV10 search for a lower electronic state in our DFT code, 6 runs (108 atoms): 264 to 1,757 s each on 16 vCPUs (AMD EPYC 9755, Intel Xeon 6975P-C).", "HSE06 search for a lower electronic state in our DFT code, 5 runs (108 atoms): 31 to 39 s each on one H100.", "screened hybrid single point in our DFT code (108 atoms): 22 s on one H200.", "screened hybrid single point with a search for a lower electronic state in our DFT code, 4 runs (108 atoms): 33 to 100 s each on one H100.", "rev-vdW-DF2 single point in our DFT code (108 atoms): 21 s on 16 vCPUs (AMD EPYC).", "rev-vdW-DF2 relaxation with a search for a lower electronic state in our DFT code, 4 runs (108 atoms): 99 to 301 s each on 16 vCPUs (AMD EPYC 9755).", "r²SCAN+rVV10 spin–orbit single point in our DFT code (108 atoms): 10 s on one H200.", "r²SCAN+rVV10 spin–orbit single point with a search for a lower electronic state in our DFT code, 4 runs (108 atoms): 15 to 33 s each on one H100."]}